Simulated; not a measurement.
{"formula": "ScRh3P2", "space_group": "C2/m", "property": "plasma frequency and Fermi velocity", "method": {"name": "r²SCAN", "program": "The DFT code and BoltzTraP2 26.3.1", "known_error": "In our tests on 28 metals, its plasma frequencies missed the measured ones by 13% in the median and were mostly too high, most of all in the magnets Fe and FeSn, at 1.7 and 2.6 times the measured."}, "notes": ["BoltzTraP2 interpolated the bands from 1677 irreducible k-points. The sums over the Fermi surface are at 300 K, without spin–orbit coupling. The plasma frequency is Drude's, unscreened. All electrons are taken to have one mean free path λ, which isn't calculated. Correlations that make electrons heavier are left out."], "structure": {"cell": {"a": 15.561, "b": 3.78, "c": 9.429, "beta": 107.78}, "sites": [["Sc", "2a", 0, 0, 0], ["Sc", "4i", 0.1526, 0, 0.6889], ["Rh", "2d", 0, 0.5, 0.5], ["Rh", "4i", 0.0357, 0, 0.3179], ["Rh", "4i", 0.2215, 0, 0.3909], ["Rh", "4i", 0.3207, 0, 0.0495], ["Rh", "4i", 0.3793, 0, 0.8019], ["P", "4i", 0.1961, 0, 0.1314], ["P", "4i", 0.3626, 0, 0.5466], ["P", "4i", 0.456, 0, 0.2199]], "relaxed_in": "r²SCAN", "starting_structure": "a calculated one from the Alexandria database"}, "values": {"plasma_frequency_eV": 2.22, "rms_fermi_velocity_1e5_m_per_s": 3.2, "resistivity_times_mean_free_path_1e-16_ohm_m2": 34.3, "lowest_plasma_frequency_eV": 1.11, "highest_plasma_frequency_eV": 2.61, "resistivity_times_mean_free_path_along_best_axis_1e-16_ohm_m2": 25.1, "resistivity_times_mean_free_path_along_worst_axis_1e-16_ohm_m2": 107}, "ground_state": {"method": "r²SCAN", "program": "dft", "energy_above_hull_meV_per_atom": 46, "magnetic_order": "none"}, "notes_on_the_results": {"notes": ["The plasma frequency is 2.61 eV at 5° from a, 2.59 along b and 1.11 at 5° from the normal to the ab plane, with a root mean square of 2.22. On their own k-mesh, these sums have 0.27 states per eV and atom at the Fermi level.", "The resistivity times λ is 25.1 × 10⁻¹⁶ Ω m² along b, 26.2 at 3° from a and 107 at 3° from the normal to the ab plane, with a harmonic mean of 34.3."]}, "run_times": {"this_property": ["r²SCAN single point with band energies, 8 runs (18 atoms, 192 k-points): from 26 s (bands at 86 k-points) to 84 s (bands at 839 k-points) on 16 vCPUs, summing to 7.5 min.", "BoltzTraP2, band interpolation and Boltzmann transport, 4 runs (18 atoms, 6 bands): from 4 s (86 irreducible k-points) to 12 s (1,677 irreducible k-points) on 4 vCPUs (Intel Xeon), summing to 25 s.", "Together these used 2.0 vCPU-hours."]}}